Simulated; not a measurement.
{"formula": "Ca2SiB2O7", "space_group": "P-42_1m", "property": "point defect", "of": {"defect": "B vacancy"}, "method": {"name": "HSE06 supercell at one k-point, with the atoms held where r²SCAN left them after a search in PBEsol, and corrected for its size", "program": "VASP 6.6.1, with our DFT code for the band gap and the permittivities, and pydefect 0.10.1 for the correction"}, "notes": ["Charges from +3 to −3 were calculated, in a supercell of 96 atoms whose images lie 10.0 Å apart. There, at one mean-value k-point, away from Γ, VASP relaxed 49 defect structures with PBEsol, and then, with r²SCAN, the best at each charge that the defect held. A relaxation stops, often at its first step in the second functional, once it is predicted to gain under 4 meV more in the first or 8 meV in the second, and that gain is counted. One that runs out of steps may have up to 50 meV left. The size correction (after Kumagai and Oba) uses a static permittivity of 7.6 to 9.4 by axis.", "Each charge's spin was chosen at a k-point that splits degenerate levels, and in PBEsol unless another came close there, so a higher one may be the true one. Only the nearest neighbours are listed, so longer bonds may be left out.", "The remaining notes are on the crystal's structure and ground state.", "The gap in r²SCAN is typically 20 to 30% too narrow, by our tests."], "caution": "Some of these results are doubtful; see the notes after them.", "values": {"host_band_gap_eV": 7.72, "stable_charges": [3, 1, 0, -1, -2, -3], "further_charges_may_be_stable": true, "transition_levels": [{"charges": "+3/+1", "above_valence_band_eV": 0.22, "below_conduction_band_eV": 7.5}, {"charges": "+1/0", "above_valence_band_eV": 1.36, "below_conduction_band_eV": 6.37}, {"charges": "0/-1", "above_valence_band_eV": 2.13, "below_conduction_band_eV": 5.59}, {"charges": "-1/-2", "above_valence_band_eV": 3.45, "below_conduction_band_eV": 4.28}, {"charges": "-2/-3", "above_valence_band_eV": 4.12, "below_conduction_band_eV": 3.61}]}, "structure": {"cell": {"a": 7.103, "c": 4.806}, "sites": [["Ca", "4e", 0.1604, 0.6604, 0.4895], ["Si", "2a", 0, 0, 0], ["B", "4e", 0.3671, 0.8671, 0.0381], ["O", "2c", 0, 0.5, 0.8413], ["O", "4e", 0.3559, 0.8559, 0.7513], ["O", "8f", 0.0788, 0.1763, 0.813]], "relaxed_in": "r²SCAN", "starting_structure": "a measured one from the Crystallography Open Database"}, "ground_state": {"method": "r²SCAN", "program": "our DFT code", "energy_above_hull_meV_per_atom": 0, "magnetic_order": "none"}, "notes_on_the_results": {"notes": ["VASP then ran HSE06 on seven of the defect's structures and on the perfect cell, with the atoms held. Those are the states that were stable in r²SCAN or might become so, and the hybrid hasn't tested any other charge. The valence-band top is the perfect cell's highest level, moved by r²SCAN's step from its k-point to the true top, and the gap of 7.7 eV is HSE06's by our DFT code.", "As the Fermi level rises through the gap, the defect's charge goes from +3 to +1, then 0, then −1, then −2, then −3. (+3/+1) lies 0.22 eV above the valence-band top and 7.50 eV below the conduction-band bottom. It takes more than one electron at once (negative U), and there the charge +2 lies 0.14 eV higher. (+1/0) lies 1.36 eV above the valence-band top and 6.37 eV below the conduction-band bottom. (0/−1) lies 2.13 eV above the valence-band top and 5.59 eV below the conduction-band bottom. (−1/−2) lies 3.45 eV above the valence-band top and 4.28 eV below the conduction-band bottom. (−2/−3) lies 4.12 eV above the valence-band top and 3.61 eV below the conduction-band bottom.", "Counting from the valence-band top, the study from r²SCAN's energies, in the same gap, has (+2/+1) at 0.18 eV; (+1/0) at 1.65 eV; (0/−1) at 2.08 eV; (−1/−2) at 3.23 eV; (−2/−3) at 4.19 eV.", "At a charge of −3, its 4 nearest O (at first 1.38 to 1.58 Å away) move by 0.1 to 0.5 Å outwards. At a charge of −2, with one unpaired electron and 78% of the atoms' spin on one O, its 4 nearest O (at first 1.38 to 1.58 Å away) move by up to 0.5 Å outwards. At a charge of −1, its 4 nearest O (at first 1.38 to 1.58 Å away) move by up to 0.5 Å outwards and 0.2 Å inwards, and two O have formed a bond of 1.50 Å. At a charge of 0, with one unpaired electron and 94% of the atoms' spin on two O, its 4 nearest O (at first 1.38 to 1.58 Å away) move by up to 0.4 Å outwards and 0.4 Å inwards, and two O have formed a bond of 1.33 Å. At a charge of +1, with two unpaired electrons and 79% of the atoms' spin on two O, one O atom nearby moves 1.2 Å, into the empty site, and then has 1 O at 1.27 Å.", "At a charge of +1, HSE06 leaves a force of 1.5 eV/Å, net of any in the perfect cell, on an atom, so that state might gain up to some tenths of an eV by relaxing.", "At a charge of +3 at least one starting structure didn't settle, or rearranged the whole cell, and is left out. At a charge of −1 or above, the vacancy's holes can bond the anions around it in many ways. So further starting structures brought those anions together, or moved one towards the empty site. The most promising new structures, if any, were also relaxed in r²SCAN, and count where it finds them clearly lower. A still lower one isn't ruled out. That near the valence-band top, and at so high a charge, (+3/+1) may not lie in the gap at all, given the error of the correction for the cell's size.", "The study in r²SCAN has these doubts, which the hybrid hasn't tested. With the Fermi level at the conduction-band bottom, Si on B's site and a distant vacancy of Si together cost 3.3 eV less, so there this vacancy may turn into such a pair.", "In the study in r²SCAN, the last hole at a charge of +3 is bound hardly more deeply, if at all, than one that traps itself in the perfect crystal, which gains 1.10 eV with its self-interaction avoided. So it may belong or pass to the host, and that charge may not be stable. HSE06 often makes so wide a gap too narrow, by a few tenths of an eV or, in the widest, by over 2 eV, so levels may lie further from one edge or both than is given, and one just inside the true gap may be missed."], "on_the_method": {"known_error": "This sort of defect wasn't checked systematically, but donors' levels deeper than 0.1 eV were 0.3 eV from measured ones on average, and anion vacancies' 0.5 eV."}}, "run_times": {"this_property": ["Our DFT code, r²SCAN single point (24 atoms, 48 k-points): 16 s on 4 vCPUs (Intel Xeon).", "Our DFT code, HSE06 single point with band energies (24 atoms, 36 k-points, bands at 1 k-point): 24 s on 16 vCPUs (AMD EPYC).", "Our DFT code, r²SCAN single point with band energies (24 atoms, 108 k-points, bands at 4 k-points): 21 s on 4 vCPUs (Intel Xeon).", "Our DFT code, r²SCAN DFPT Γ-point phonons, permittivity and Born charges with their ground state (24 atoms, 48 k-points, further k-points of its own for the field's response): 52 s on 16 vCPUs (AMD EPYC).", "pydefect, finite-size charge corrections, 58 runs: 1 to 4 s each on 4 vCPUs, summing to 2.1 min.", "Its runs, timed or not, include those on the perfect crystal, and the semilocal search for the defect's structures."]}}